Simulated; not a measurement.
{"formula": "Li4RhZrO6", "space_group": "C2", "property": "Bader charges", "method": {"name": "r²SCAN, with Bader's analysis of the density", "program": "our DFT code", "known_error": "In our tests on over 100 crystals, our DFT code's and VASP's mean charges of an element differed by 0.01 e in the median, and by about 0.3 e at most, in perchlorates, where our DFT code's match a calculation with all the electrons."}, "notes": ["Sites are numbered by element in the order of the structure's list, and are given only where an element's atoms differ by 0.05 e or more.", "A Bader charge is not an oxidation state: in a salt it's usually smaller, and in an alloy it also counts how the atoms share the space.", "Our own script averages the atoms' charges, and gives any maximum of the density on a bond between two like atoms of a non-metal or metalloid to those atoms.", "The remaining notes are on the crystal's structure and ground state.", "r²SCAN can choose the wrong magnetic order, or give one to a crystal that really has none."], "caution": "The crystal's structure or ground state is in some doubt; see the notes after the results.", "structure": {"cell": {"a": 5.175, "b": 8.994, "c": 5.169, "beta": 108.62}, "sites": [["Li", "2a", 0, 0, 0], ["Li", "2a", 0, 0.3129, 0], ["Li", "2a", 0, 0.6856, 0], ["Li", "2b", 0, 0.1617, 0.5], ["Rh", "2b", 0, 0.8282, 0.5], ["Zr", "2b", 0, 0.4989, 0.5], ["O", "4c", 0.235, 0.6673, 0.744], ["O", "4c", 0.2417, 0.8319, 0.2666], ["O", "4c", 0.2401, 0.9861, 0.7359]], "relaxed_in": "r²SCAN", "starting_structure": "a calculated one from the Open Quantum Materials Database"}, "values": {"mean_charges_e": {"Li": 0.9, "Rh": 1.51, "Zr": 2.59, "O": -1.29}, "charges_of_unlike_sites_e": {"O1": -1.31, "O2": -1.28, "O3": -1.27}, "mean_basin_volumes_Å3": {"Li": 3.0, "Rh": 10.8, "Zr": 9.8, "O": 13.6}}, "ground_state": {"method": "r²SCAN", "program": "our DFT code", "energy_above_hull_meV_per_atom": 29, "magnetic_order": "ferromagnetic", "kind_of_order_is_decided_in_this_method": false}, "notes_on_the_results": {"notes": ["The remaining notes are on the crystal's structure and ground state.", "The magnetic order is undecided, since an order that lay near or below parallel spins in rougher runs has no final run on this structure.", "A distortion to a lower symmetry strains the crystal by up to 0.3% and shifts atoms by up to 0.05 Å, which is averaged out in the structure that is given.", "Without a U, the gap in r²SCAN of a compound with moments on an open d shell can be several times too narrow.", "The ground state leaves out spin–orbit coupling, which is strong on Rh, and can change or remove the moments, and with them the order and any gap."]}, "run_times": {"this_property": ["Our DFT code, r²SCAN single point with Bader charges (24 atoms, 196 k-points, spin-polarised): 1.9 min on 16 vCPUs (Intel Xeon)."]}}